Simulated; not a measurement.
{"formula": "Cs2CdSn3Se8", "space_group": "P2_12_12_1", "property": "point defect", "of": {"defect": "Sn on Cd's site"}, "method": {"name": "HSE06 supercell at one k-point, with the atoms held where r²SCAN+rVV10 left them after a search in PBEsol, and corrected for its size", "program": "VASP 6.6.1, with our DFT code for the band gap and the permittivities, and pydefect 0.10.1 for the correction"}, "notes": ["Charges from +2 to 0 were calculated, in a supercell of 112 atoms whose images lie 15.0 Å apart. There, at one mean-value k-point, away from Γ, VASP relaxed eleven defect structures with PBEsol, and then, with r²SCAN+rVV10, the best at each charge that the defect held. A relaxation stops, often at its first step in the second functional, once it is predicted to gain under 4 meV more in the first or 8 meV in the second, and that gain is counted. One that runs out of steps may have up to 50 meV left. The size correction (after Kumagai and Oba) uses a static permittivity taken as 7.8 to 11.7 by axis. In our DFT code's perturbation theory with r²SCAN a polar vibration is too near zero in frequency to fix the permittivity, and that vibration is taken as real and very soft.", "Only the nearest neighbours are listed, so longer bonds may be left out.", "The remaining notes are on the crystal's structure and ground state.", "The gap in r²SCAN+rVV10 is typically 20 to 30% too narrow, by our tests."], "caution": "Some of these results are doubtful; see the notes after them.", "structure": {"cell": {"a": 7.962, "b": 12.67, "c": 18.559}, "sites": [["Cs", "4a", 0.2442, 0.1844, 0.1565], ["Cs", "4a", 0.249, 0.8787, 0.0499], ["Cd", "4a", 0.0169, 0.9978, 0.3461], ["Sn", "4a", 0.0077, 0.479, 0.6535], ["Sn", "4a", 0.2341, 0.4258, 0.9847], ["Sn", "4a", 0.2393, 0.4433, 0.3231], ["Se", "4a", 0.0088, 0.1163, 0.9499], ["Se", "4a", 0.0151, 0.107, 0.7376], ["Se", "4a", 0.0253, 0.8751, 0.2298], ["Se", "4a", 0.0337, 0.8682, 0.4587], ["Se", "4a", 0.2358, 0.6323, 0.1588], ["Se", "4a", 0.2352, 0.6239, 0.9542], ["Se", "4a", 0.2411, 0.8596, 0.8506], ["Se", "4a", 0.2411, 0.6418, 0.3546]], "relaxed_in": "r²SCAN+rVV10", "starting_structure": "a measured one from the Crystallography Open Database"}, "values": {"host_band_gap_eV": 2.02, "stable_charges": [2, 0], "further_charges_may_be_stable": true, "transition_levels": [{"charges": "+2/0", "above_valence_band_eV": 1.35, "below_conduction_band_eV": 0.66}]}, "ground_state": {"method": "r²SCAN+rVV10", "program": "our DFT code", "energy_above_hull_meV_per_atom": 0, "magnetic_order": "none"}, "notes_on_the_results": {"notes": ["VASP then ran HSE06 on four of the defect's structures and on the perfect cell, with the atoms held. Those are the states that were stable in r²SCAN or might become so, and the hybrid hasn't tested any other charge. The valence-band top is the perfect cell's highest level, moved by r²SCAN's step from its k-point to the true top, and the gap of 2.0 eV is HSE06's by our DFT code. These values leave out spin–orbit coupling, which narrows the ground state's gap by 0.08 eV.", "As the Fermi level rises through the gap, the defect's charge goes from +2 to 0. (+2/0) lies 1.35 eV above the valence-band top and 0.66 eV below the conduction-band bottom. It takes more than one electron at once, but there the charge +1 lies 0.03 eV higher, so near that a negative U isn't shown. No negative state was found to be stable in the gap.", "Counting from the valence-band top, the study from r²SCAN+rVV10's energies, in the same gap, has (+2/+1) at 1.16 eV; (+1/0) at 1.36 eV. That study's energy at a charge of +1 isn't plain r²SCAN's, whose self-interaction tends to spread a carrier. The trapped electron's energy is taken from its orbital, as calculated in the same structure without that carrier. Not all of that study's levels are settled.", "At a charge of +2, it has 4 Se at 2.55 Å, where Cd had 4 Se at 2.65 Å. At a charge of 0, it has 4 Se at 2.75 to 2.92 Å, where Cd had 4 Se at 2.65 Å, and lies 0.8 Å off the site.", "With self-interaction taken out, the study in r²SCAN traps an electron 0.85 eV from the conduction-band bottom, at a charge of +1. Methods can differ by half an eV or more on such a carrier, even on one structure.", "No run was made at a negative charge, since the search stops where PBEsol shows no level of the defect's own for more electrons, so such a state isn't ruled out."], "on_the_method": {"known_error": "This sort of defect wasn't checked systematically, but donors' levels deeper than 0.1 eV were 0.3 eV from measured ones on average, and anion vacancies' 0.5 eV."}}, "run_times": {"this_property": ["Our DFT code, r²SCAN single point, 2 runs (56 atoms): 22 s (6 k-points) and 2.6 min (24 k-points) on 16 vCPUs.", "Our DFT code, r²SCAN single point with band energies, 3 runs (56 atoms, 6 k-points): from 2.4 min (bands at 27 k-points) to 6.4 min (bands at 14 k-points) on 16 vCPUs (Intel Xeon), summing to 13 min.", "Our DFT code, HSE06 single point with band energies (56 atoms, 4 k-points, bands at 1 k-point): 24 min on 32 vCPUs (Intel Xeon).", "Our DFT code, r²SCAN single point with band energies (56 atoms, 18 k-points, bands at 4 k-points): 55 s on 16 vCPUs (AMD EPYC).", "Our DFT code, r²SCAN DFPT Γ-point phonons, permittivity and Born charges with their ground state (56 atoms, 12 k-points, 24-point k-mesh for the density and further k-points of its own for the field's response): 31 min on 16 vCPUs (AMD EPYC).", "pydefect, finite-size charge corrections, 17 runs: 2 to 7 s each on 4 vCPUs, summing to 51 s.", "Its runs, timed or not, include those on the perfect crystal, and the semilocal search for the defect's structures."]}}